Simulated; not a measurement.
{"formula": "MgSiTeO6", "space_group": "P-31c", "property": "band gap under pressure", "method": {"name": "r²SCAN, from cells of slightly less and more volume with the shape and atoms relaxed, at 0 K", "program": "dft", "known_error": "In our tests of r²SCAN on nine mostly stiff crystals without moments, the gap's dE/d ln V was on average 1.0 eV from the measured one and its dE/dP 7 meV per GPa, though a soft crystal's error per GPa can be many times that."}, "notes": ["The slopes leave out spin–orbit coupling, which can change them.", "The remaining notes are on the crystal's structure and ground state.", "The gap in r²SCAN is typically 20 to 30% too narrow, by our tests."], "structure": {"cell": {"a": 4.851, "c": 9.052}, "sites": [["Mg", "2b", 0, 0, 0], ["Si", "2c", "1/3", "2/3", 0.25], ["Te", "2d", "2/3", "1/3", 0.25], ["O", "12i", 0.0199, 0.3707, 0.1381]], "relaxed_in": "r²SCAN", "starting_structure": "a calculated one from the Alexandria database"}, "values": {"gap_slope_with_pressure_meV_per_GPa": 35.7, "gap_slope_with_log_volume_eV": -4.86, "least_direct_gap_slope_with_log_volume_eV": -4.81, "hydrostatic_bulk_modulus_GPa": 136}, "ground_state": {"method": "r²SCAN", "program": "dft", "energy_above_hull_meV_per_atom": 49, "band_gap_eV": 4.03, "band_gap_with_spin_orbit_eV": 4.03, "magnetic_order": "none"}, "notes_on_the_results": {"notes": ["With 2% less and more volume (steps of 0.02 in ln V), and the shape and atoms relaxed, the pressure changes by +2.86 and −2.59 GPa, which is a bulk modulus of 136 GPa. Each 1% of volume changes a by 0.20% and c by 0.61%.", "The r²SCAN gap changes by +98 meV when squeezed and by −97 meV when stretched, so dE/d ln V is −4.86 eV and dE/dP is 35.7 meV per GPa.", "The least direct gap changes by +97 meV when squeezed and by −96 meV when stretched, so its dE/d ln V is −4.81 eV and its dE/dP is 35.3 meV per GPa."]}, "run_times": {"this_property": ["r²SCAN relaxation in a fixed cell, 5 runs (18 atoms, 256 k-points): from 7 s (2 steps) to 11 s (4 steps) on 16 vCPUs (AMD EPYC), summing to 42 s.", "r²SCAN single point with band energies, 3 runs (18 atoms, 75 k-points, bands at 26 k-points): 9 to 12 s each on 4 vCPUs (AMD EPYC), summing to 31 s.", "Together these used 13 vCPU-minutes."]}}